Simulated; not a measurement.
{"formula": "La3Ag", "space_group": "Imm2", "property": "electric field gradients and quadrupole couplings", "method": {"name": "r²SCAN", "program": "dft", "known_error": "In our tests on 74 crystals, 83 quadrupole couplings of various elements lay typically 10% from the measured ones, and within 25% four times in five, though small ones can be far off."}, "notes": ["The gradients are for atoms at rest. Vzz is the tensor's principal value of largest size. A coupling is the size of eQVzz/h, for the isotope's tabulated quadrupole moment Q (Stone, IAEA, INDC(NDS)-0833, 2021). A site's number counts its element's sites in the structure's order."], "caution": "Some of these results are doubtful; see the notes after them.", "structure": {"cell": {"a": 3.744, "b": 11.526, "c": 5.941}, "sites": [["La", "2a", 0, 0, 0], ["La", "4d", 0, 0.2105, 0.4109], ["Ag", "2b", 0, 0.5, 0.0581]], "relaxed_in": "r²SCAN", "starting_structure": "a calculated one from the Alexandria database"}, "values": {"sites": {"La1": {"Vzz_1e21_V_per_m2": 5.53, "asymmetry": 0.89, "Vzz_axis": "along b", "isotope": "139La", "quadrupole_coupling_size_MHz": 27.5, "highest_NQR_line_MHz": 5.4}, "La2": {"Vzz_1e21_V_per_m2": -12.4, "asymmetry": 0.89, "Vzz_axis": "at 36° to its shortest bond (to Ag)", "isotope": "139La", "quadrupole_coupling_size_MHz": 61.5, "highest_NQR_line_MHz": 12.1}, "Ag": {"Vzz_1e21_V_per_m2": 5.71, "asymmetry": 0.56}}}, "ground_state": {"method": "r²SCAN", "program": "dft", "energy_above_hull_meV_per_atom": 28, "magnetic_order": "none"}, "notes_on_the_results": {"notes": ["At Ag, a coarser mesh of k-points may change the gradient by up to a quarter, or by 0.04 × 10²¹ V/m² where it is small.", "Where the asymmetry is near 1, Vzz's sign and axis say little.", "The remaining notes are on the crystal's structure and ground state.", "Another structure of this formula, one from Alexandria in space group P4/mmm, lies 7 meV per atom below the crystal."]}, "run_times": {"this_property": ["r²SCAN single point with electric field gradients, 2 runs (4 atoms): 13 s (3,000 k-points) and 29 s (8,232 k-points) on 16 vCPUs (AMD EPYC)."]}}